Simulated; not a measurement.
{"formula": "Y2Ga6Al", "space_group": "P-3m1", "property": "orbital make-up of the electronic states", "method": {"name": "r²SCAN, with Löwdin's projections of the states", "program": "our DFT code", "known_error": "In our tests on 61 crystals, our DFT code and VASP agreed within 0.05 eV on a centre and 1 point on a share nine times in ten, but another choice of orbitals often changes a share by 10 to 60% of itself, and typically moves a centre by 0.1 eV, or by 0.3 for an early metal's d and 0.7 for a metal's p."}, "notes": ["Our DFT code projects the states on free atoms' orbitals, made orthogonal by Löwdin's method, and our own script averages over energy, so counts and shares are approximate.", "A shell's centre is the mean energy of the middle 80% of its filled states, over all its element's atoms, and its marks are the means around their 10% and 90% points. Its count includes its share of the bonds, so a formally empty shell has one too.", "Energies are from the Fermi level, and states are counted down to −17 eV. A shell may have gaps between its marks, so its centre is a mean and needn't be a level. Weight in a distant band can pull a mark far out, and the centre too.", "Densities of states are of both spins, and are converged to about 5%, except beside narrow peaks and in dips. Those at the Fermi level are averaged over about 0.1 eV, so beside a steep edge they take in its tail.", "The rest of the states lies in shells that aren't named, such as most elements' outer s, or in no orbital, as between the atoms. Most metals' empty p shells aren't projected on, so their neighbours' counts and shares take in part of that weight.", "The d shell of Y is wide enough to take in part of the neighbours' states, so its weight in the filled states and at the Fermi level can be too high."], "structure": {"cell": {"a": 5.903, "c": 5.613}, "sites": [["Y", "2d", "1/3", "2/3", 0.1447], ["Ga", "6i", 0.1805, 0.8195, 0.6659], ["Al", "1a", 0, 0, 0]], "relaxed_in": "r²SCAN", "starting_structure": "a calculated one from the Alexandria database"}, "values": {"filled_shells": {"Y 4d": {"electrons_per_atom": 2.2, "centre_eV": -2.63, "lower_mark_eV": -7.2, "upper_mark_eV": -0.5}, "Ga 4s": {"electrons_per_atom": 1.0, "centre_eV": -6.64, "lower_mark_eV": -10.3, "upper_mark_eV": -2.0}, "Ga 4p": {"electrons_per_atom": 2.1, "centre_eV": -3.73, "lower_mark_eV": -8.6, "upper_mark_eV": -1.0}, "Al 3p": {"electrons_per_atom": 2.0, "centre_eV": -4.33, "lower_mark_eV": -8.8, "upper_mark_eV": -1.4}}, "states_at_the_fermi_level_per_eV_per_atom": 0.29, "mean_states_per_eV_per_atom_in_ranges_from_the_fermi_level": {"−1.5 to 0 eV": 0.35, "−0.3 to 0 eV": 0.35, "0 to 0.3 eV": 0.24, "0 to 1.5 eV": 0.4}, "shares_at_the_fermi_level_percent": {"Ga 4p": 43, "Y 4d": 30, "Ga 4s": 15, "Al 3p": 5, "the rest": 7}, "states_at_the_fermi_level_per_eV_per_atom_of_its_element": {"Y 4d": 0.39, "Ga 4s": 0.064, "Ga 4p": 0.18, "Al 3p": 0.14}}, "ground_state": {"method": "r²SCAN", "program": "our DFT code", "energy_above_hull_meV_per_atom": 12, "magnetic_order": "none"}, "notes_on_the_results": {"notes": ["Within 1.5 eV of the Fermi level the density of states, per eV and atom and averaged over about 0.1 eV, is highest (0.67) at the upper end of that range. Within 1.5 eV of the Fermi level it is lowest (0.21) at −0.40 eV."]}, "run_times": {"this_property": ["Our DFT code, r²SCAN single point with density of states (9 atoms, 7×7×7 k-mesh, 2,028-point k-mesh for the density of states): 16 s on 16 vCPUs (AMD EPYC)."]}}